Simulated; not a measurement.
{"material": "amorphous SiO₂/largely crystalline HfO₂ with an oxide layer of P, at 3.6×10¹⁴ cations/cm²", "family": "thinner and thicker dipole layers between amorphous silica and largely crystalline hafnia", "design": {"dopant": "P", "codopant": null, "share": 50, "cations": 4}, "added_cations_1e14_per_cm2": {"P": 3.63}, "method": "Learned potentials made this structure. NEP89 quenched the two films, and PET-MAD relaxed them, and then, with every mass set to 25 u, melted the middle of the stack at 5000 K, held it at 3200 K for 4.5 ps, cooled it to 1400 K in 9 ps and then to 100 K, and relaxed it. r²SCAN at 500 eV (PAW, Γ point, dipole correction) then relaxed it for up to 12 steps, towards 0.12 eV/Å. Atoms tagged 0 stayed where the potentials put them, and those tagged 2 moved as one body. The undoped stacks' and crystalline oxides' values were calculated beforehand in the DFT code, with the same PAW files. A threshold shift is the vacuum step of a blank, which is the same stack with a layer of HfO₂, less this stack's. In trials with P alone, at eight cations a cell, no chain of bonds joined the silica to the hafnia in 3 of 16 cells. The shift of such a cell is that of two separate faces with the oxide between them, and not of a bonded gate stack. The blank's layer has as many cations as this one. What HSE06 adds to the blank is taken from a blank with eight. No cell was tested for whether bonds still join the silica to the hafnia.", "check_against_measurements": "At this dose the method failed its check. With La, Al and Y, mean shifts from the blank were 0.165 V off, where predicting no shift gives 0.166, though the three came out in the measured order. From the stack with no layer, which wasn't the check's zero, they were 0.05 V off. The measured values were interpolated or scaled from other doses, and the other elements and quantities are unchecked at this one. No measured shift was compared for P.", "limits": "There is no silicon channel, gate metal or fixed charge, and the layer was put at the interface by hand. The potentials have no explicit long-range electrostatics. PET-MAD's energies favour large dipoles more than r²SCAN's do, so it probably exaggerates differences between layers. The slab's free faces can set its gap. The melt's height is fixed by an assumed volume for each oxide, which the added thickness mostly repeats.", "note": "This is one small glass. Its step scatters from glass to glass by 0.6 to 1.2 V, depending on the layer, so only the mean of many is a prediction. A state's shares are as the DFT code divides it among the atoms, and another division would give other shares.", "zero_of_the_shifts": "The blank only adds HfO₂ to HfO₂, which should shift nothing, yet its vacuum step lies 0.21 ± 0.05 V from that of the stack with no layer, for an unknown cause. So the zero of these shifts is unsure by about that much, and those from the blank were mostly more negative than the measured ones.", "threshold_shift_of_all_cells_V": {"mean": -0.43, "standard_error": 0.091, "cells": 123, "mean_from_the_stack_with_no_layer": -0.207}, "r2SCAN": {"vacuum_step_hafnia_less_silica_eV": -0.52, "slab_gap_eV": 4.451, "highest_filled_state_shares": {"O": 0.95, "Si": 0.0, "Hf": 0.04, "P": 0.0}, "lowest_empty_state_shares": {"O": 0.4, "Si": 0.0, "Hf": 0.6, "P": 0.0}, "threshold_shift_V": -0.173, "largest_force_left_eV_per_angstrom": 0.11, "dopants": {"P": {"effective_coordination_number": 3.96, "oxygen_bond_angstrom": 1.543, "share_of_its_oxygens_on_Si": 0.06, "share_of_its_oxygens_on_Hf": 0.88}}, "Si_O_Si_bridges": 47, "oxygens_on_one_Si": 2, "O_O_bonds": 0}, "structure_from_the_learned_potentials": {"cell_angstrom": [10.5, 10.5, 28.0], "elements": "O Si O O Si O O O O O O O Si Si O O Si Si O O Si O O O O O O Si Si O Si Si O Si Si Si O Si O O O Si Si O O O O O Si Si O O Si Si O O O O O O Si O O O O Si O O O O Si O O O O Hf O O Hf O O O O O O O Hf O O O O O O Hf O O O O Hf O O O Hf Hf O O Hf Hf O O O O O O O O Hf O Hf O Hf Hf O Hf O Hf O Hf O Hf Hf O Hf O O Hf O Hf Hf O O Hf O Hf O O O P P P O O O P O O O O", "tags": "11101010001001110000010010011111101100010101111100010010000101001011001012222211221111222121212211221211112221111112122212222121211121212221121111111111111111", "positions_angstrom": [[2.577, 5.572, 10.071], [1.556, 8.41, 11.968], [10.053, 2.395, 11.048], [10.174, 3.996, 5.067], [5.988, 1.421, 11.652], [6.128, 1.006, 5.545], [5.666, 1.422, 10.052], [4.032, 7.667, 8.169], [0.287, 7.834, 7.383], [8.171, 8.088, 7.733], [5.677, 10.41, 12.186], [9.475, 1.37, 5.459], [5.433, 10.312, 6.44], [3.057, 4.173, 9.326], [9.751, 8.499, 9.688], [9.509, 0.078, 11.318], [9.619, 8.668, 8.133], [2.504, 10.096, 6.701], [2.319, 4.42, 5.446], [2.261, 8.677, 5.899], [0.765, 8.012, 5.839], [6.954, 6.714, 9.867], [1.303, 0.606, 6.328], [10.314, 9.224, 5.228], [7.986, 6.479, 12.42], [5.412, 8.695, 6.122], [7.575, 3.194, 5.369], [2.274, 5.487, 11.678], [5.899, 9.07, 11.282], [4.365, 3.782, 10.183], [6.658, 6.438, 11.433], [8.786, 1.425, 10.854], [10.176, 4.47, 9.688], [4.936, 7.294, 6.864], [4.786, 4.031, 11.723], [0.575, 3.52, 10.596], [6.409, 2.52, 7.672], [6.594, 1.3, 8.733], [6.242, 6.45, 7.312], [1.868, 3.09, 9.674], [8.523, 5.543, 8.291], [9.232, 9.027, 11.112], [10.264, 0.127, 6.112], [8.121, 1.3, 9.354], [1.102, 4.38, 11.865], [1.995, 9.518, 13.044], [6.095, 4.961, 11.72], [5.616, 7.595, 11.933], [9.132, 2.937, 5.776], [0.816, 5.0, 5.7], [6.099, 10.469, 7.922], [2.316, 8.524, 10.479], [6.217, 2.586, 6.046], [9.75, 4.507, 8.165], [2.022, 6.882, 12.413], [9.269, 3.171, 7.38], [0.504, 5.069, 7.298], [4.152, 6.164, 5.988], [0.719, 6.55, 5.135], [4.816, 9.196, 10.056], [3.755, 4.588, 6.218], [3.606, 4.909, 12.481], [2.544, 9.824, 8.293], [3.454, 4.271, 7.782], [10.4, 8.319, 12.005], [7.463, 6.754, 8.304], [5.093, 2.576, 12.357], [7.555, 1.8, 11.84], [3.888, 0.28, 6.299], [4.923, 3.544, 5.72], [3.414, 8.782, 9.271], [9.679, 10.195, 7.575], [5.886, 5.906, 18.092], [2.758, 2.355, 20.913], [0.033, 2.347, 21.107], [4.163, 7.597, 21.403], [2.791, 0.598, 22.864], [8.042, 0.599, 22.864], [3.02, 5.966, 14.92], [3.987, 0.421, 19.229], [0.026, 5.844, 21.112], [8.036, 4.098, 22.878], [9.314, 6.897, 14.555], [3.852, 2.179, 16.955], [8.606, 1.432, 14.926], [1.488, 7.459, 19.044], [9.41, 4.094, 21.403], [2.787, 4.096, 22.873], [0.352, 0.592, 22.922], [6.67, 8.332, 18.686], [2.75, 5.841, 20.916], [3.27, 5.775, 16.83], [8.0, 5.842, 20.917], [3.945, 5.947, 18.591], [8.009, 2.358, 20.917], [0.033, 9.342, 21.104], [6.752, 0.242, 17.753], [9.407, 7.54, 19.138], [1.5, 2.346, 22.495], [8.039, 7.595, 22.868], [7.088, 3.177, 17.726], [5.598, 7.602, 22.933], [8.343, 9.43, 18.549], [6.913, 7.333, 16.677], [4.014, 4.048, 19.28], [9.348, 4.002, 19.267], [4.163, 4.098, 21.402], [6.751, 2.35, 22.5], [5.279, 9.346, 21.111], [1.238, 5.416, 14.766], [3.433, 1.045, 14.787], [3.774, 3.64, 14.898], [8.298, 5.634, 17.006], [1.39, 3.288, 18.203], [1.41, 0.894, 19.042], [0.348, 7.595, 22.928], [10.006, 5.229, 15.624], [5.602, 0.598, 22.925], [9.414, 7.593, 21.4], [5.596, 4.098, 22.931], [2.117, 9.534, 18.88], [4.168, 0.6, 21.399], [2.787, 7.595, 22.87], [6.746, 5.847, 22.503], [5.284, 2.35, 21.11], [5.087, 9.436, 18.076], [5.276, 5.85, 21.116], [7.225, 1.693, 16.502], [2.757, 9.345, 20.914], [7.592, 4.822, 18.605], [2.322, 9.86, 15.033], [5.328, 8.463, 16.407], [1.499, 9.342, 22.495], [0.194, 6.569, 17.103], [8.009, 9.345, 20.915], [10.338, 2.26, 18.83], [0.345, 4.093, 22.929], [9.42, 0.594, 21.397], [6.749, 9.347, 22.497], [9.255, 0.571, 19.354], [2.795, 7.906, 14.989], [1.495, 5.842, 22.499], [4.028, 7.936, 19.165], [3.003, 2.321, 18.742], [5.668, 1.981, 15.318], [8.31, 8.676, 16.728], [10.412, 3.153, 15.438], [8.087, 6.184, 13.967], [9.985, 1.692, 15.577], [0.197, 7.572, 18.223], [7.569, 8.971, 11.103], [6.8, 6.662, 14.662], [0.23, 9.096, 17.847], [4.132, 2.282, 15.437], [2.973, 9.702, 17.101], [0.568, 0.647, 15.309], [8.418, 4.715, 14.275], [9.474, 1.594, 17.088]]}, "structure_after_r2SCAN": {"cell_angstrom": [10.5, 10.5, 28.0], "elements": "O Si O O Si O O O O O O O Si Si O O Si Si O O Si O O O O O O Si Si O Si Si O Si Si Si O Si O O O Si Si O O O O O Si Si O O Si Si O O O O O O Si O O O O Si O O O O Si O O O O Hf O O Hf O O O O O O O Hf O O O O O O Hf O O O O Hf O O O Hf Hf O O Hf Hf O O O O O O O O Hf O Hf O Hf Hf O Hf O Hf O Hf O Hf Hf O Hf O O Hf O Hf Hf O O Hf O Hf O O O P P P O O O P O O O O", "tags": "11101010001001110000010010011111101100010101111100010010000101001011001012222211221111222121212211221211112221111112122212222121211121212221121111111111111111", "positions_angstrom": [[2.592, 5.484, 10.079], [1.562, 8.308, 11.893], [10.051, 2.35, 10.983], [10.174, 3.996, 5.067], [6.005, 1.342, 11.646], [6.128, 1.006, 5.545], [5.667, 1.365, 10.05], [4.032, 7.667, 8.169], [0.287, 7.834, 7.383], [8.171, 8.088, 7.733], [5.706, 10.336, 12.188], [9.475, 1.37, 5.459], [5.433, 10.312, 6.44], [3.057, 4.108, 9.313], [9.762, 8.463, 9.681], [9.519, 0.045, 11.273], [9.619, 8.668, 8.133], [2.504, 10.096, 6.701], [2.319, 4.42, 5.446], [2.261, 8.677, 5.899], [0.765, 8.012, 5.839], [6.908, 6.704, 9.833], [1.303, 0.606, 6.328], [10.314, 9.224, 5.228], [8.162, 6.293, 12.195], [5.412, 8.695, 6.122], [7.575, 3.194, 5.369], [2.277, 5.38, 11.682], [5.926, 8.99, 11.294], [4.371, 3.696, 10.15], [6.721, 6.359, 11.397], [8.788, 1.387, 10.829], [10.206, 4.455, 9.679], [4.936, 7.294, 6.864], [4.828, 3.951, 11.673], [0.592, 3.45, 10.549], [6.409, 2.52, 7.672], [6.594, 1.3, 8.733], [6.242, 6.45, 7.312], [1.863, 3.02, 9.599], [8.523, 5.543, 8.291], [9.248, 8.993, 11.106], [10.264, 0.127, 6.112], [8.118, 1.282, 9.331], [1.16, 4.226, 11.85], [2.161, 9.351, 12.939], [6.132, 4.886, 11.657], [5.714, 7.513, 11.977], [9.132, 2.937, 5.776], [0.816, 5.0, 5.7], [6.099, 10.469, 7.922], [2.282, 8.439, 10.4], [6.217, 2.586, 6.046], [9.75, 4.507, 8.165], [1.927, 6.775, 12.313], [9.269, 3.171, 7.38], [0.504, 5.069, 7.298], [4.152, 6.164, 5.988], [0.719, 6.55, 5.135], [4.806, 9.115, 10.098], [3.755, 4.588, 6.218], [3.667, 4.848, 12.461], [2.544, 9.824, 8.293], [3.454, 4.271, 7.782], [10.412, 8.31, 12.006], [7.463, 6.754, 8.304], [5.109, 2.507, 12.319], [7.565, 1.744, 11.825], [3.888, 0.28, 6.299], [4.923, 3.544, 5.72], [3.409, 8.76, 9.264], [9.679, 10.195, 7.575], [6.356, 5.42, 17.857], [3.197, 1.86, 20.645], [0.471, 1.852, 20.84], [4.601, 7.102, 21.135], [3.229, 0.103, 22.596], [8.48, 0.104, 22.597], [3.446, 5.653, 14.738], [4.431, -0.075, 18.975], [0.465, 5.348, 20.844], [8.475, 3.603, 22.611], [9.612, 6.543, 14.283], [4.448, 1.72, 16.744], [9.055, 0.973, 14.645], [1.9, 6.972, 18.786], [9.848, 3.599, 21.136], [3.225, 3.6, 22.606], [0.79, 0.097, 22.655], [7.114, 7.856, 18.422], [3.188, 5.346, 20.648], [3.7, 5.455, 16.64], [8.438, 5.346, 20.65], [4.417, 5.464, 18.381], [8.447, 1.862, 20.65], [0.471, 8.847, 20.836], [7.196, -0.229, 17.465], [9.827, 7.035, 18.866], [1.938, 1.851, 22.228], [8.477, 7.1, 22.601], [7.504, 2.705, 17.445], [6.036, 7.106, 22.665], [8.786, 8.959, 18.274], [7.326, 6.86, 16.455], [4.445, 3.548, 19.02], [9.807, 3.509, 18.999], [4.601, 3.603, 21.135], [7.189, 1.854, 22.232], [5.717, 8.851, 20.844], [1.657, 5.11, 14.544], [3.876, 0.716, 14.561], [4.206, 3.307, 14.777], [8.742, 5.135, 16.709], [1.858, 2.736, 17.857], [1.859, 0.395, 18.819], [0.786, 7.1, 22.66], [10.379, 4.858, 15.286], [6.041, 0.103, 22.658], [9.853, 7.098, 21.132], [6.034, 3.603, 22.664], [2.549, 9.04, 18.641], [4.606, 0.105, 21.132], [3.225, 7.099, 22.603], [7.185, 5.352, 22.236], [5.722, 1.855, 20.843], [5.534, 8.968, 17.831], [5.714, 5.354, 20.849], [7.649, 1.234, 16.224], [3.195, 8.85, 20.647], [8.062, 4.327, 18.322], [2.755, 9.546, 14.859], [5.76, 8.002, 16.16], [1.937, 8.847, 22.228], [0.607, 6.123, 16.818], [8.447, 8.85, 20.648], [10.802, 1.77, 18.571], [0.783, 3.598, 22.662], [9.858, 0.099, 21.13], [7.187, 8.851, 22.23], [9.708, 0.088, 19.069], [3.258, 7.595, 14.682], [1.933, 5.347, 22.232], [4.463, 7.46, 18.906], [3.463, 1.823, 18.478], [6.141, 1.64, 14.976], [8.746, 8.179, 16.464], [10.762, 2.795, 15.124], [8.397, 5.818, 13.69], [10.393, 1.326, 15.321], [0.617, 7.095, 17.96], [7.59, 8.922, 11.089], [7.112, 6.164, 14.457], [0.646, 8.621, 17.597], [4.617, 1.926, 15.217], [3.405, 9.28, 16.866], [1.033, 0.332, 15.161], [8.813, 4.354, 13.833], [9.85, 1.263, 16.818]]}, "run_times": ["melt and quench of 2 cells with the learned potential PET-MAD, 64 runs (158 atoms): 2,179 to 6,415 s each on 4 vCPUs (AMD EPYC, Intel Xeon).", "r²SCAN relaxation, 128 runs (158 atoms): 103 to 735 s each on 16 vCPUs (AMD EPYC, Intel Xeon).", "HSE06 single point, 4 runs (158 atoms): 361 to 470 s each on 16 vCPUs (AMD EPYC)."]}